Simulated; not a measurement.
{"material": "amorphous CaTiO₃ on GaN", "family": "amorphous insulators on GaN and silicon carbide", "design": {"channel": "GaN", "host": "Ca", "guest": "Ti", "share": 0.5, "nitrogen": 0}, "what": "one periodic stack of amorphous CaTiO₃ and GaN(0001), with two interfaces", "formula": "Ca22Ga120Ti22H18N120O75", "method": "Quenched from the melt with the learned potential PET-MAD, and partly relaxed in r²SCAN with the channel's inner planes held. The barriers use this stack's line-up, HSE06 edges for the channel, and dielectric-dependent PBE0 edges for the vibrating glass. The channel is two mirrored halves, whose backs are capped with hydrogen and face each other across a gap.", "check_against_measurements": {"summary": "Barriers for holes were compared with 18 photoemission values from three groups, mostly of simple oxides on GaN. A change of insulator within one group's values was 0.63 eV off, against 1.03 eV for predicting no change, but among the metal oxides alone it was hardly better than predicting no change. Barriers for electrons failed the same check (1.6 eV off, no better than no change), and oxynitrides, the interface's own dipole and the other properties are unchecked.", "properties": {"barrier for holes": {"bar": "missed, with an error in a change of 0.63 eV, where 0.5 was allowed and predicting no change gives 1.03", "least_change_taken_as_resolved": "0.65 eV"}}, "failed": {"barrier for electrons": "an error in a change of 1.63 eV, against a bar of 0.50 and 1.60 for predicting no change"}}, "known_limit": "Against 12 measured cases on GaN and SiC, ten of this method's conduction edges were within about 0.8 eV, as often high as low. MgO's was about 3 eV too low, and that of an oxide of Al and Ti 1.5 eV too high. So a change in the barrier for electrons between insulators was no better than predicting none.", "caveats": ["By our own rule, a cell is partly crystallised if its cations' strongest Bragg peak is over half a perfect crystal's. Glassy ones have 0.15 to 0.4 of it, and some lie between.", "The hybrid's gaps of these glasses can miss those of real films by about 2 eV either way. Silica's is 9.9 eV against a measured 8.9 (Afanas'ev and Stesmans, 2000), and MgO's barriers on GaN are 2.3 eV for holes and 0.1 for electrons, against a measured 1.2 and 2.8 (Supardan and colleagues, 2019)."], "against_photoemission": "This very pair wasn't compared. In the check's TiO₂ on GaN, the insulator's conduction edge over the channel's valence edge is 0.53 eV above one group's measured value, and the barrier for holes is 0.34 eV above one group's measured value. This design may miss by another amount.", "quench_ps": 14.1, "partly_crystallised": false, "strongest_bragg_peak_of_the_cations": 0.225, "barriers_ev": {"electrons": 1.401, "holes": 1.178}, "r2scan_gap_at_one_k_point_ev": 2.096, "largest_force_left_ev_angstrom": 0.103, "structure_from_learned_potential": {"lattice_angstrom": [[9.567, 5.524, 0.0], [-9.567, 5.524, 0.0], [0.0, 0.0, 47.145]], "sites_fractional": [["Ga", 0.9991, 0.501, 0.5941], ["Ga", 0.165, 0.8367, 0.5982], ["Ga", 0.9977, 0.9992, 0.5874], ["Ga", 0.1662, 0.3386, 0.5974], ["Ga", 0.3275, 0.6671, 0.5938], ["Ga", 0.3378, 0.1694, 0.5958], ["Ga", 0.4977, 0.4999, 0.5961], ["Ga", 0.6616, 0.831, 0.5964], ["Ga", 0.4986, 0.0019, 0.5946], ["Ga", 0.667, 0.3347, 0.5946], ["Ga", 0.8318, 0.6658, 0.5948], ["Ga", 0.8337, 0.1692, 0.5978], ["N", 0.1626, 0.6717, 0.5811], ["N", 0.3309, 0.0006, 0.5818], ["N", 0.1677, 0.1701, 0.5836], ["N", 0.3307, 0.5005, 0.5815], ["N", 0.4972, 0.8343, 0.5818], ["N", 0.5002, 0.3343, 0.5812], ["N", 0.6646, 0.6676, 0.5815], ["N", 0.8299, 0.9997, 0.5819], ["N", 0.6675, 0.1665, 0.5817], ["N", 0.8319, 0.4986, 0.581], ["N", 1.0, 0.8339, 0.5807], ["N", 0.9999, 0.3326, 0.5818], ["Ga", 0.166, 0.6677, 0.5402], ["Ga", 0.3325, 0.9994, 0.5406], ["Ga", 0.1692, 0.1697, 0.54], ["Ga", 0.3333, 0.5, 0.5404], ["Ga", 0.4997, 0.8335, 0.5403], ["Ga", 0.5006, 0.334, 0.5402], ["Ga", 0.6661, 0.6666, 0.5405], ["Ga", 0.8304, 1.0, 0.5398], ["Ga", 0.6671, 0.1668, 0.5404], ["Ga", 0.8331, 0.4994, 0.5399], ["Ga", 0.0005, 0.8312, 0.5394], ["Ga", 0.0, 0.3329, 0.5406], ["N", 0.0, 0.5, 0.5265], ["N", 0.1667, 0.8333, 0.5265], ["N", 0.0, 0.0, 0.5265], ["N", 0.1667, 0.3333, 0.5265], ["N", 0.3333, 0.6667, 0.5265], ["N", 0.3333, 0.1667, 0.5265], ["N", 0.5, 0.5, 0.5265], ["N", 0.6667, 0.8333, 0.5265], ["N", 0.5, 0.0, 0.5265], ["N", 0.6667, 0.3333, 0.5265], ["N", 0.8333, 0.6667, 0.5265], ["N", 0.8333, 0.1667, 0.5265], ["Ga", 0.0, 0.5, 0.485], ["Ga", 0.1667, 0.8333, 0.485], ["Ga", 0.0, 0.0, 0.485], ["Ga", 0.1667, 0.3333, 0.485], ["Ga", 0.3333, 0.6667, 0.485], ["Ga", 0.3333, 0.1667, 0.485], ["Ga", 0.5, 0.5, 0.485], ["Ga", 0.6667, 0.8333, 0.485], ["Ga", 0.5, 0.0, 0.485], ["Ga", 0.6667, 0.3333, 0.485], ["Ga", 0.8333, 0.6667, 0.485], ["Ga", 0.8333, 0.1667, 0.485], ["N", 0.1667, 0.6667, 0.4714], ["N", 0.3333, 1.0, 0.4714], ["N", 0.1667, 0.1667, 0.4714], ["N", 0.3333, 0.5, 0.4714], ["N", 0.5, 0.8333, 0.4714], ["N", 0.5, 0.3333, 0.4714], ["N", 0.6667, 0.6667, 0.4714], ["N", 0.8333, 1.0, 0.4714], ["N", 0.6667, 0.1667, 0.4714], ["N", 0.8333, 0.5, 0.4714], ["N", 0.0, 0.8333, 0.4714], ["N", 1.0, 0.3333, 0.4714], ["Ga", 0.1667, 0.6667, 0.4299], ["Ga", 0.3333, 1.0, 0.4299], ["Ga", 0.1667, 0.1667, 0.4299], ["Ga", 0.3333, 0.5, 0.4299], ["Ga", 0.5, 0.8333, 0.4299], ["Ga", 0.5, 0.3333, 0.4299], ["Ga", 0.6667, 0.6667, 0.4299], ["Ga", 0.8333, 1.0, 0.4299], ["Ga", 0.6667, 0.1667, 0.4299], ["Ga", 0.8333, 0.5, 0.4299], ["Ga", 0.0, 0.8333, 0.4299], ["Ga", 1.0, 0.3333, 0.4299], ["N", 0.0, 0.5, 0.4163], ["N", 0.1667, 0.8333, 0.4163], ["N", 0.0, 0.0, 0.4163], ["N", 0.1667, 0.3333, 0.4163], ["N", 0.3333, 0.6667, 0.4163], ["N", 0.3333, 0.1667, 0.4163], ["N", 0.5, 0.5, 0.4163], ["N", 0.6667, 0.8333, 0.4163], ["N", 0.5, 0.0, 0.4163], ["N", 0.6667, 0.3333, 0.4163], ["N", 0.8333, 0.6667, 0.4163], ["N", 0.8333, 0.1667, 0.4163], ["Ga", 0.0, 0.5, 0.3748], ["Ga", 0.1667, 0.8333, 0.3748], ["Ga", 0.0, 0.0, 0.3748], ["Ga", 0.1667, 0.3333, 0.3748], ["Ga", 0.3333, 0.6667, 0.3748], ["Ga", 0.3333, 0.1667, 0.3748], ["Ga", 0.5, 0.5, 0.3748], ["Ga", 0.6667, 0.8333, 0.3748], ["Ga", 0.5, 0.0, 0.3748], ["Ga", 0.6667, 0.3333, 0.3748], ["Ga", 0.8333, 0.6667, 0.3748], ["Ga", 0.8333, 0.1667, 0.3748], ["N", 0.1667, 0.6667, 0.3612], ["N", 0.3333, 1.0, 0.3612], ["N", 0.1667, 0.1667, 0.3612], ["N", 0.3333, 0.5, 0.3612], ["N", 0.5, 0.8333, 0.3612], ["N", 0.5, 0.3333, 0.3612], ["N", 0.6667, 0.6667, 0.3612], ["N", 0.8333, 1.0, 0.3612], ["N", 0.6667, 0.1667, 0.3612], ["N", 0.8333, 0.5, 0.3612], ["N", 0.0, 0.8333, 0.3612], ["N", 1.0, 0.3333, 0.3612], ["H", 0.3333, 1.0, 0.3396], ["H", 0.1667, 0.1667, 0.3396], ["H", 0.3333, 0.5, 0.3396], ["H", 0.5, 0.8333, 0.3396], ["H", 0.6667, 0.6667, 0.3396], ["H", 0.6667, 0.1667, 0.3396], ["H", 0.8333, 0.5, 0.3396], ["H", 0.0, 0.8333, 0.3396], ["H", 1.0, 0.3333, 0.3396], ["Ga", 0.9935, 0.4892, 0.9971], ["Ga", 0.1602, 0.829, 0.0006], ["Ga", 0.0018, 0.0013, 0.9977], ["Ga", 0.1647, 0.3343, 0.9987], ["Ga", 0.3311, 0.6605, 0.0068], ["Ga", 0.3327, 0.1655, 0.0003], ["Ga", 0.501, 0.4976, 0.9993], ["Ga", 0.6675, 0.8319, 0.0018], ["Ga", 0.4973, 0.9958, 0.0006], ["Ga", 0.6663, 0.3288, 0.9994], ["Ga", 0.8308, 0.6636, 0.0012], ["Ga", 0.831, 0.1621, 0.0013], ["N", 0.1613, 0.6597, 0.012], ["N", 0.3294, 0.9959, 0.0136], ["N", 0.1682, 0.168, 0.0134], ["N", 0.3371, 0.4983, 0.0146], ["N", 0.4982, 0.8301, 0.0142], ["N", 0.5004, 0.3312, 0.013], ["N", 0.6644, 0.664, 0.0145], ["N", 0.8334, 0.9972, 0.0139], ["N", 0.6618, 0.1604, 0.0142], ["N", 0.8329, 0.497, 0.0132], ["N", 0.9974, 0.8322, 0.0136], ["N", 0.9968, 0.3304, 0.0139], ["Ga", 0.1637, 0.6652, 0.0552], ["Ga", 0.3329, 0.0001, 0.055], ["Ga", 0.1666, 0.1667, 0.0544], ["Ga", 0.3339, 0.4976, 0.0558], ["Ga", 0.5013, 0.8345, 0.056], ["Ga", 0.5003, 0.3331, 0.0547], ["Ga", 0.6662, 0.6658, 0.0553], ["Ga", 0.8346, 0.0002, 0.055], ["Ga", 0.6664, 0.1664, 0.0552], ["Ga", 0.8334, 0.4993, 0.0546], ["Ga", 0.9993, 0.8341, 0.0549], ["Ga", 0.0001, 0.3335, 0.0548], ["N", 0.0, 0.5, 0.0687], ["N", 0.1667, 0.8333, 0.0687], ["N", 0.0, 0.0, 0.0687], ["N", 0.1667, 0.3333, 0.0687], ["N", 0.3333, 0.6667, 0.0687], ["N", 0.3333, 0.1667, 0.0687], ["N", 0.5, 0.5, 0.0687], ["N", 0.6667, 0.8333, 0.0687], ["N", 0.5, 0.0, 0.0687], ["N", 0.6667, 0.3333, 0.0687], ["N", 0.8333, 0.6667, 0.0687], ["N", 0.8333, 0.1667, 0.0687], ["Ga", 0.0, 0.5, 0.1102], ["Ga", 0.1667, 0.8333, 0.1102], ["Ga", 0.0, 0.0, 0.1102], ["Ga", 0.1667, 0.3333, 0.1102], ["Ga", 0.3333, 0.6667, 0.1102], ["Ga", 0.3333, 0.1667, 0.1102], ["Ga", 0.5, 0.5, 0.1102], ["Ga", 0.6667, 0.8333, 0.1102], ["Ga", 0.5, 0.0, 0.1102], ["Ga", 0.6667, 0.3333, 0.1102], ["Ga", 0.8333, 0.6667, 0.1102], ["Ga", 0.8333, 0.1667, 0.1102], ["N", 0.1667, 0.6667, 0.1238], ["N", 0.3333, 1.0, 0.1238], ["N", 0.1667, 0.1667, 0.1238], ["N", 0.3333, 0.5, 0.1238], ["N", 0.5, 0.8333, 0.1238], ["N", 0.5, 0.3333, 0.1238], ["N", 0.6667, 0.6667, 0.1238], ["N", 0.8333, 1.0, 0.1238], ["N", 0.6667, 0.1667, 0.1238], ["N", 0.8333, 0.5, 0.1238], ["N", 0.0, 0.8333, 0.1238], ["N", 1.0, 0.3333, 0.1238], ["Ga", 0.1667, 0.6667, 0.1653], ["Ga", 0.3333, 1.0, 0.1653], ["Ga", 0.1667, 0.1667, 0.1653], ["Ga", 0.3333, 0.5, 0.1653], ["Ga", 0.5, 0.8333, 0.1653], ["Ga", 0.5, 0.3333, 0.1653], ["Ga", 0.6667, 0.6667, 0.1653], ["Ga", 0.8333, 1.0, 0.1653], ["Ga", 0.6667, 0.1667, 0.1653], ["Ga", 0.8333, 0.5, 0.1653], ["Ga", 0.0, 0.8333, 0.1653], ["Ga", 1.0, 0.3333, 0.1653], ["N", 0.0, 0.5, 0.1788], ["N", 0.1667, 0.8333, 0.1788], ["N", 0.0, 0.0, 0.1788], ["N", 0.1667, 0.3333, 0.1788], ["N", 0.3333, 0.6667, 0.1788], ["N", 0.3333, 0.1667, 0.1788], ["N", 0.5, 0.5, 0.1788], ["N", 0.6667, 0.8333, 0.1788], ["N", 0.5, 0.0, 0.1788], ["N", 0.6667, 0.3333, 0.1788], ["N", 0.8333, 0.6667, 0.1788], ["N", 0.8333, 0.1667, 0.1788], ["Ga", 0.0, 0.5, 0.2204], ["Ga", 0.1667, 0.8333, 0.2204], ["Ga", 0.0, 0.0, 0.2204], ["Ga", 0.1667, 0.3333, 0.2204], ["Ga", 0.3333, 0.6667, 0.2204], ["Ga", 0.3333, 0.1667, 0.2204], ["Ga", 0.5, 0.5, 0.2204], ["Ga", 0.6667, 0.8333, 0.2204], ["Ga", 0.5, 0.0, 0.2204], ["Ga", 0.6667, 0.3333, 0.2204], ["Ga", 0.8333, 0.6667, 0.2204], ["Ga", 0.8333, 0.1667, 0.2204], ["N", 0.1667, 0.6667, 0.2339], ["N", 0.3333, 1.0, 0.2339], ["N", 0.1667, 0.1667, 0.2339], ["N", 0.3333, 0.5, 0.2339], ["N", 0.5, 0.8333, 0.2339], ["N", 0.5, 0.3333, 0.2339], ["N", 0.6667, 0.6667, 0.2339], ["N", 0.8333, 1.0, 0.2339], ["N", 0.6667, 0.1667, 0.2339], ["N", 0.8333, 0.5, 0.2339], ["N", 0.0, 0.8333, 0.2339], ["N", 1.0, 0.3333, 0.2339], ["H", 0.3333, 1.0, 0.2556], ["H", 0.1667, 0.1667, 0.2556], ["H", 0.3333, 0.5, 0.2556], ["H", 0.5, 0.8333, 0.2556], ["H", 0.6667, 0.6667, 0.2556], ["H", 0.6667, 0.1667, 0.2556], ["H", 0.8333, 0.5, 0.2556], ["H", 0.0, 0.8333, 0.2556], ["H", 1.0, 0.3333, 0.2556], ["O", 0.0275, 0.3581, 0.8013], ["Ca", 0.3112, 0.9884, 0.7356], ["Ti", 0.7487, 0.1388, 0.8824], ["O", 0.1736, 0.2656, 0.7006], ["O", 0.0608, 0.0988, 0.8973], ["O", 0.4349, 0.7577, 0.7899], ["O", 0.9716, 0.9709, 0.7401], ["O", 0.2121, 0.1181, 0.8457], ["O", 0.3514, 0.2203, 0.8974], ["O", 0.1364, 0.8713, 0.7025], ["O", 0.5553, 0.5458, 0.6991], ["Ti", 0.2018, 0.2166, 0.8767], ["O", 0.7778, 0.0001, 0.768], ["Ti", 0.9513, 0.2457, 0.8336], ["O", 0.9852, 0.9908, 0.6861], ["O", 0.9285, 0.8266, 0.7934], ["O", 0.264, 0.3958, 0.899], ["O", 0.6726, 0.7589, 0.7974], ["O", 0.6773, 0.409, 0.8494], ["Ti", 0.6692, 0.6817, 0.9452], ["Ca", 0.1863, 0.0252, 0.6647], ["O", 0.4086, 0.851, 0.7305], ["O", 0.1572, 0.832, 0.9608], ["O", 0.0107, 0.497, 0.6331], ["Ca", 0.4665, 0.8306, 0.9219], ["Ti", 0.6782, 0.2601, 0.8297], ["O", 0.358, 0.1771, 0.6353], ["Ti", 0.6757, 0.3183, 0.7704], ["O", 0.8354, 0.7063, 0.6905], ["Ti", 0.7031, 0.6792, 0.8839], ["O", 0.5311, 0.5092, 0.9603], ["O", 0.6973, 0.2846, 0.9061], ["O", 0.6606, 0.9906, 0.904], ["Ti", 0.0134, 0.1373, 0.7154], ["O", 0.1349, 0.5924, 0.7551], ["O", 0.1519, 0.8549, 0.6362], ["Ca", 0.4622, 0.8223, 0.6594], ["Ti", 0.3191, 0.9803, 0.9472], ["O", 0.5381, 0.6007, 0.8602], ["O", 0.5387, 0.1558, 0.7399], ["O", 0.6122, 0.839, 0.6958], ["O", 0.5909, 0.1168, 0.8556], ["O", 0.6207, 0.1602, 0.6848], ["O", 0.7827, 0.4638, 0.7928], ["Ca", 0.9958, 0.6673, 0.6613], ["O", 0.8241, 0.7346, 0.856], ["O", 0.0497, 0.2443, 0.7509], ["O", 0.6602, 0.3118, 0.6344], ["O", 0.1238, 0.3169, 0.852], ["Ti", 0.5797, 0.2708, 0.7094], ["O", 0.0157, 0.0259, 0.9602], ["Ca", 0.8461, 0.3184, 0.6675], ["O", 0.694, 0.5262, 0.902], ["Ti", 0.8226, 0.3023, 0.942], ["Ti", 0.7848, 0.4371, 0.8825], ["O", 0.8431, 0.1667, 0.6357], ["O", 0.8989, 0.2441, 0.9101], ["O", 0.4884, 0.0128, 0.6346], ["Ti", 0.5024, 0.642, 0.7768], ["O", 0.3468, 0.1545, 0.9601], ["O", 0.8284, 0.0733, 0.8565], ["Ca", 0.3597, 0.3761, 0.6691], ["Ti", 0.5151, 0.1719, 0.6517], ["Ca", 0.6439, 0.9415, 0.8103], ["O", 0.9553, 0.5563, 0.8959], ["Ti", 0.8211, 0.842, 0.7677], ["O", 0.3785, 0.5933, 0.7445], ["O", 0.1874, 0.378, 0.9624], ["O", 0.2968, 0.666, 0.6326], ["O", 0.8427, 0.6644, 0.6323], ["O", 0.8159, 0.6701, 0.9624], ["O", 0.8616, 0.3327, 0.8576], ["O", 0.4423, 0.4857, 0.7965], ["O", 0.8151, 0.1602, 0.9625], ["O", 0.6451, 0.6989, 0.7449], ["Ca", 0.9725, 0.7176, 0.9286], ["O", 0.9583, 0.4647, 0.9581], ["Ca", 0.6706, 0.6552, 0.6552], ["Ti", 0.9092, 0.2046, 0.776], ["O", 0.7706, 0.1823, 0.8101], ["Ca", 0.3746, 0.0727, 0.8705], ["Ca", 0.0837, 0.4457, 0.8906], ["O", 0.4207, 0.2087, 0.6881], ["Ca", 0.9727, 0.9527, 0.8362], ["O", 0.6236, 0.4132, 0.7435], ["Ca", 0.804, 0.9975, 0.6643], ["Ca", 0.2149, 0.3048, 0.8063], ["Ti", 0.4012, 0.5658, 0.8875], ["Ca", 0.1925, 0.2175, 0.9384], ["O", 0.2304, 0.8491, 0.7724], ["O", 0.8012, 0.2652, 0.7563], ["O", 0.7387, 0.4391, 0.6972], ["Ti", 0.9705, 0.8494, 0.7118], ["O", 0.4916, 0.4913, 0.6339], ["Ti", 0.7168, 0.574, 0.7197], ["O", 0.0669, 0.4961, 0.6839], ["O", 0.4555, 0.9526, 0.9623], ["O", 0.3132, 0.6604, 0.8889], ["Ti", 0.1687, 0.5101, 0.6525], ["Ca", 0.6528, 0.0286, 0.7278], ["Ca", 0.9978, 0.6629, 0.7763], ["O", 0.8693, 0.1524, 0.702], ["O", 0.349, 0.593, 0.6851], ["Ca", 0.667, 0.5694, 0.8207], ["O", 0.5537, 0.22, 0.8005], ["O", 0.8748, 0.7048, 0.7425], ["Ti", 0.3045, 0.7438, 0.7609], ["O", 0.8063, 0.7926, 0.915], ["O", 0.1756, 0.3605, 0.6374], ["O", 0.9757, 0.1193, 0.8089], ["O", 0.6487, 0.8313, 0.6351], ["O", 0.5397, 0.6621, 0.9139], ["Ca", 0.8619, 0.0206, 0.9291], ["Ti", 0.4926, 0.6681, 0.7115], ["Ca", 0.1591, 0.4575, 0.7236], ["O", 0.6719, 0.3071, 0.9609], ["O", 0.3295, 0.9435, 0.9114], ["O", 0.6561, 0.8205, 0.9622], ["Ca", 0.5331, 0.3366, 0.9297]]}, "structure_after_r2scan": {"lattice_angstrom": [[9.567, 5.524, 0.0], [-9.567, 5.524, 0.0], [0.0, 0.0, 47.145]], "sites_fractional": [["Ga", 0.0015, 0.5024, 0.5942], ["Ga", 0.1672, 0.8382, 0.598], ["Ga", 0.9999, 0.0006, 0.5877], ["Ga", 0.1685, 0.3407, 0.5973], ["Ga", 0.3296, 0.6687, 0.5935], ["Ga", 0.3405, 0.171, 0.5958], ["Ga", 0.5, 0.5016, 0.5958], ["Ga", 0.6654, 0.8332, 0.5963], ["Ga", 0.5007, 0.004, 0.5948], ["Ga", 0.6692, 0.3363, 0.5944], ["Ga", 0.8348, 0.6669, 0.5945], ["Ga", 0.836, 0.171, 0.5977], ["N", 0.1648, 0.6728, 0.581], ["N", 0.3333, 0.0022, 0.5818], ["N", 0.17, 0.1718, 0.5837], ["N", 0.3327, 0.5023, 0.5814], ["N", 0.4999, 0.8363, 0.582], ["N", 0.5026, 0.336, 0.5811], ["N", 0.6675, 0.6693, 0.5815], ["N", 0.8326, 0.002, 0.5818], ["N", 0.6692, 0.1681, 0.5817], ["N", 0.8344, 0.4996, 0.5809], ["N", 0.0024, 0.8356, 0.5806], ["N", 0.0023, 0.3343, 0.5818], ["Ga", 0.1661, 0.6678, 0.5402], ["Ga", 0.3329, 0.9996, 0.5406], ["Ga", 0.1695, 0.17, 0.5401], ["Ga", 0.3335, 0.5003, 0.5404], ["Ga", 0.5, 0.8339, 0.5404], ["Ga", 0.501, 0.3343, 0.5402], ["Ga", 0.6665, 0.6668, 0.5406], ["Ga", 0.8308, 0.0003, 0.5399], ["Ga", 0.6672, 0.1669, 0.5405], ["Ga", 0.8334, 0.4995, 0.5399], ["Ga", 0.0006, 0.8315, 0.5394], ["Ga", 0.0003, 0.3333, 0.5407], ["N", 0.0, 0.5, 0.5265], ["N", 0.1667, 0.8333, 0.5265], ["N", 0.0, 0.0, 0.5265], ["N", 0.1667, 0.3333, 0.5265], ["N", 0.3333, 0.6667, 0.5265], ["N", 0.3333, 0.1667, 0.5265], ["N", 0.5, 0.5, 0.5265], ["N", 0.6667, 0.8333, 0.5265], ["N", 0.5, 0.0, 0.5265], ["N", 0.6667, 0.3333, 0.5265], ["N", 0.8333, 0.6667, 0.5265], ["N", 0.8333, 0.1667, 0.5265], ["Ga", 0.0, 0.5, 0.485], ["Ga", 0.1667, 0.8333, 0.485], ["Ga", 0.0, 0.0, 0.485], ["Ga", 0.1667, 0.3333, 0.485], ["Ga", 0.3333, 0.6667, 0.485], ["Ga", 0.3333, 0.1667, 0.485], ["Ga", 0.5, 0.5, 0.485], ["Ga", 0.6667, 0.8333, 0.485], ["Ga", 0.5, 0.0, 0.485], ["Ga", 0.6667, 0.3333, 0.485], ["Ga", 0.8333, 0.6667, 0.485], ["Ga", 0.8333, 0.1667, 0.485], ["N", 0.1667, 0.6667, 0.4714], ["N", 0.3333, 1.0, 0.4714], ["N", 0.1667, 0.1667, 0.4714], ["N", 0.3333, 0.5, 0.4714], ["N", 0.5, 0.8333, 0.4714], ["N", 0.5, 0.3333, 0.4714], ["N", 0.6667, 0.6667, 0.4714], ["N", 0.8333, 1.0, 0.4714], ["N", 0.6667, 0.1667, 0.4714], ["N", 0.8333, 0.5, 0.4714], ["N", 0.0, 0.8333, 0.4714], ["N", 1.0, 0.3333, 0.4714], ["Ga", 0.1667, 0.6667, 0.4299], ["Ga", 0.3333, 1.0, 0.4299], ["Ga", 0.1667, 0.1667, 0.4299], ["Ga", 0.3333, 0.5, 0.4299], ["Ga", 0.5, 0.8333, 0.4299], ["Ga", 0.5, 0.3333, 0.4299], ["Ga", 0.6667, 0.6667, 0.4299], ["Ga", 0.8333, 1.0, 0.4299], ["Ga", 0.6667, 0.1667, 0.4299], ["Ga", 0.8333, 0.5, 0.4299], ["Ga", 0.0, 0.8333, 0.4299], ["Ga", 1.0, 0.3333, 0.4299], ["N", 0.0, 0.5, 0.4163], ["N", 0.1667, 0.8333, 0.4163], ["N", 0.0, 0.0, 0.4163], ["N", 0.1667, 0.3333, 0.4163], ["N", 0.3333, 0.6667, 0.4163], ["N", 0.3333, 0.1667, 0.4163], ["N", 0.5, 0.5, 0.4163], ["N", 0.6667, 0.8333, 0.4163], ["N", 0.5, 0.0, 0.4163], ["N", 0.6667, 0.3333, 0.4163], ["N", 0.8333, 0.6667, 0.4163], ["N", 0.8333, 0.1667, 0.4163], ["Ga", 0.0, 0.5, 0.3748], ["Ga", 0.1667, 0.8333, 0.3748], ["Ga", 0.0, 0.0, 0.3748], ["Ga", 0.1667, 0.3333, 0.3748], ["Ga", 0.3333, 0.6667, 0.3748], ["Ga", 0.3333, 0.1667, 0.3748], ["Ga", 0.5, 0.5, 0.3748], ["Ga", 0.6667, 0.8333, 0.3748], ["Ga", 0.5, 0.0, 0.3748], ["Ga", 0.6667, 0.3333, 0.3748], ["Ga", 0.8333, 0.6667, 0.3748], ["Ga", 0.8333, 0.1667, 0.3748], ["N", 0.1667, 0.6667, 0.3612], ["N", 0.3333, 1.0, 0.3612], ["N", 0.1667, 0.1667, 0.3612], ["N", 0.3333, 0.5, 0.3612], ["N", 0.5, 0.8333, 0.3612], ["N", 0.5, 0.3333, 0.3612], ["N", 0.6667, 0.6667, 0.3612], ["N", 0.8333, 1.0, 0.3612], ["N", 0.6667, 0.1667, 0.3612], ["N", 0.8333, 0.5, 0.3612], ["N", 0.0, 0.8333, 0.3612], ["N", 1.0, 0.3333, 0.3612], ["H", 0.3333, 1.0, 0.3396], ["H", 0.1667, 0.1667, 0.3396], ["H", 0.3333, 0.5, 0.3396], ["H", 0.5, 0.8333, 0.3396], ["H", 0.6667, 0.6667, 0.3396], ["H", 0.6667, 0.1667, 0.3396], ["H", 0.8333, 0.5, 0.3396], ["H", 0.0, 0.8333, 0.3396], ["H", 1.0, 0.3333, 0.3396], ["Ga", 0.994, 0.4904, 0.9969], ["Ga", 0.1608, 0.8297, 0.0006], ["Ga", 0.0033, 0.003, 0.9976], ["Ga", 0.1663, 0.3361, 0.9984], ["Ga", 0.3316, 0.661, 0.0064], ["Ga", 0.3338, 0.166, 1.0], ["Ga", 0.5021, 0.4979, 0.9989], ["Ga", 0.6679, 0.8324, 0.0015], ["Ga", 0.4978, 0.9958, 0.0005], ["Ga", 0.6675, 0.3291, 0.999], ["Ga", 0.8315, 0.6645, 0.0014], ["Ga", 0.832, 0.1629, 0.001], ["N", 0.1619, 0.6603, 0.0121], ["N", 0.3303, 0.9963, 0.0136], ["N", 0.1699, 0.1694, 0.0132], ["N", 0.3384, 0.4992, 0.0144], ["N", 0.499, 0.8304, 0.0141], ["N", 0.5018, 0.3316, 0.0128], ["N", 0.6648, 0.6647, 0.0144], ["N", 0.8342, 0.998, 0.0137], ["N", 0.6628, 0.161, 0.0139], ["N", 0.8333, 0.4972, 0.0131], ["N", 0.9984, 0.8334, 0.0136], ["N", 0.9978, 0.3316, 0.0136], ["Ga", 0.1637, 0.6652, 0.0551], ["Ga", 0.333, 0.0003, 0.055], ["Ga", 0.1669, 0.167, 0.0543], ["Ga", 0.3341, 0.4977, 0.0556], ["Ga", 0.5014, 0.8345, 0.0559], ["Ga", 0.5005, 0.3331, 0.0545], ["Ga", 0.6661, 0.6659, 0.0553], ["Ga", 0.8346, 0.0004, 0.0549], ["Ga", 0.6665, 0.1665, 0.055], ["Ga", 0.8333, 0.4992, 0.0545], ["Ga", 0.9994, 0.8343, 0.0548], ["Ga", 0.0001, 0.3336, 0.0546], ["N", 0.0, 0.5, 0.0687], ["N", 0.1667, 0.8333, 0.0687], ["N", 0.0, 0.0, 0.0687], ["N", 0.1667, 0.3333, 0.0687], ["N", 0.3333, 0.6667, 0.0687], ["N", 0.3333, 0.1667, 0.0687], ["N", 0.5, 0.5, 0.0687], ["N", 0.6667, 0.8333, 0.0687], ["N", 0.5, 0.0, 0.0687], ["N", 0.6667, 0.3333, 0.0687], ["N", 0.8333, 0.6667, 0.0687], ["N", 0.8333, 0.1667, 0.0687], ["Ga", 0.0, 0.5, 0.1102], ["Ga", 0.1667, 0.8333, 0.1102], ["Ga", 0.0, 0.0, 0.1102], ["Ga", 0.1667, 0.3333, 0.1102], ["Ga", 0.3333, 0.6667, 0.1102], ["Ga", 0.3333, 0.1667, 0.1102], ["Ga", 0.5, 0.5, 0.1102], ["Ga", 0.6667, 0.8333, 0.1102], ["Ga", 0.5, 0.0, 0.1102], ["Ga", 0.6667, 0.3333, 0.1102], ["Ga", 0.8333, 0.6667, 0.1102], ["Ga", 0.8333, 0.1667, 0.1102], ["N", 0.1667, 0.6667, 0.1238], ["N", 0.3333, 1.0, 0.1238], ["N", 0.1667, 0.1667, 0.1238], ["N", 0.3333, 0.5, 0.1238], ["N", 0.5, 0.8333, 0.1238], ["N", 0.5, 0.3333, 0.1238], ["N", 0.6667, 0.6667, 0.1238], ["N", 0.8333, 1.0, 0.1238], ["N", 0.6667, 0.1667, 0.1238], ["N", 0.8333, 0.5, 0.1238], ["N", 0.0, 0.8333, 0.1238], ["N", 1.0, 0.3333, 0.1238], ["Ga", 0.1667, 0.6667, 0.1653], ["Ga", 0.3333, 1.0, 0.1653], ["Ga", 0.1667, 0.1667, 0.1653], ["Ga", 0.3333, 0.5, 0.1653], ["Ga", 0.5, 0.8333, 0.1653], ["Ga", 0.5, 0.3333, 0.1653], ["Ga", 0.6667, 0.6667, 0.1653], ["Ga", 0.8333, 1.0, 0.1653], ["Ga", 0.6667, 0.1667, 0.1653], ["Ga", 0.8333, 0.5, 0.1653], ["Ga", 0.0, 0.8333, 0.1653], ["Ga", 1.0, 0.3333, 0.1653], ["N", 0.0, 0.5, 0.1788], ["N", 0.1667, 0.8333, 0.1788], ["N", 0.0, 0.0, 0.1788], ["N", 0.1667, 0.3333, 0.1788], ["N", 0.3333, 0.6667, 0.1788], ["N", 0.3333, 0.1667, 0.1788], ["N", 0.5, 0.5, 0.1788], ["N", 0.6667, 0.8333, 0.1788], ["N", 0.5, 0.0, 0.1788], ["N", 0.6667, 0.3333, 0.1788], ["N", 0.8333, 0.6667, 0.1788], ["N", 0.8333, 0.1667, 0.1788], ["Ga", 0.0, 0.5, 0.2204], ["Ga", 0.1667, 0.8333, 0.2204], ["Ga", 0.0, 0.0, 0.2204], ["Ga", 0.1667, 0.3333, 0.2204], ["Ga", 0.3333, 0.6667, 0.2204], ["Ga", 0.3333, 0.1667, 0.2204], ["Ga", 0.5, 0.5, 0.2204], ["Ga", 0.6667, 0.8333, 0.2204], ["Ga", 0.5, 0.0, 0.2204], ["Ga", 0.6667, 0.3333, 0.2204], ["Ga", 0.8333, 0.6667, 0.2204], ["Ga", 0.8333, 0.1667, 0.2204], ["N", 0.1667, 0.6667, 0.2339], ["N", 0.3333, 1.0, 0.2339], ["N", 0.1667, 0.1667, 0.2339], ["N", 0.3333, 0.5, 0.2339], ["N", 0.5, 0.8333, 0.2339], ["N", 0.5, 0.3333, 0.2339], ["N", 0.6667, 0.6667, 0.2339], ["N", 0.8333, 1.0, 0.2339], ["N", 0.6667, 0.1667, 0.2339], ["N", 0.8333, 0.5, 0.2339], ["N", 0.0, 0.8333, 0.2339], ["N", 1.0, 0.3333, 0.2339], ["H", 0.3333, 1.0, 0.2556], ["H", 0.1667, 0.1667, 0.2556], ["H", 0.3333, 0.5, 0.2556], ["H", 0.5, 0.8333, 0.2556], ["H", 0.6667, 0.6667, 0.2556], ["H", 0.6667, 0.1667, 0.2556], ["H", 0.8333, 0.5, 0.2556], ["H", 0.0, 0.8333, 0.2556], ["H", 1.0, 0.3333, 0.2556], ["O", 0.0285, 0.3633, 0.8016], ["Ca", 0.3172, 0.003, 0.7379], ["Ti", 0.7521, 0.1377, 0.8823], ["O", 0.1833, 0.2823, 0.7013], ["O", 0.064, 0.1031, 0.8974], ["O", 0.4524, 0.77, 0.79], ["O", 0.9877, 0.9852, 0.7401], ["O", 0.2104, 0.1016, 0.8474], ["O", 0.3552, 0.2155, 0.8969], ["O", 0.1486, 0.8833, 0.7032], ["O", 0.5649, 0.554, 0.6983], ["Ti", 0.2068, 0.2122, 0.8762], ["O", 0.7865, 0.0071, 0.7673], ["Ti", 0.9566, 0.2457, 0.8333], ["O", 0.0, 0.0055, 0.6861], ["O", 0.9472, 0.8421, 0.7927], ["O", 0.2719, 0.3962, 0.8981], ["O", 0.6869, 0.7626, 0.7966], ["O", 0.6866, 0.4115, 0.8488], ["Ti", 0.672, 0.6816, 0.9452], ["Ca", 0.1968, 0.0297, 0.6645], ["O", 0.4146, 0.869, 0.7318], ["O", 0.158, 0.8301, 0.9609], ["O", 0.0166, 0.5012, 0.6331], ["Ca", 0.4711, 0.8296, 0.9225], ["Ti", 0.6809, 0.2577, 0.8298], ["O", 0.3642, 0.1818, 0.635], ["Ti", 0.6855, 0.3311, 0.77], ["O", 0.8467, 0.7197, 0.6901], ["Ti", 0.7094, 0.6791, 0.8839], ["O", 0.5336, 0.5079, 0.9599], ["O", 0.7014, 0.2832, 0.9057], ["O", 0.6641, 0.9894, 0.9039], ["Ti", 0.0251, 0.1508, 0.7159], ["O", 0.1482, 0.6077, 0.7557], ["O", 0.1557, 0.8582, 0.6359], ["Ca", 0.472, 0.8265, 0.6585], ["Ti", 0.3197, 0.9786, 0.9471], ["O", 0.5448, 0.6006, 0.8599], ["O", 0.5442, 0.1688, 0.7397], ["O", 0.6171, 0.8486, 0.6956], ["O", 0.5923, 0.114, 0.8553], ["O", 0.6292, 0.171, 0.6848], ["O", 0.7944, 0.4806, 0.7911], ["Ca", 0.0013, 0.6713, 0.6615], ["O", 0.8284, 0.7365, 0.8557], ["O", 0.0607, 0.2571, 0.7521], ["O", 0.6655, 0.3173, 0.6341], ["O", 0.1302, 0.3145, 0.8508], ["Ti", 0.5882, 0.2835, 0.7092], ["O", 0.0204, 0.0299, 0.9602], ["Ca", 0.8542, 0.3249, 0.6673], ["O", 0.7011, 0.5249, 0.9016], ["Ti", 0.8269, 0.3037, 0.9416], ["Ti", 0.7907, 0.4359, 0.882], ["O", 0.8473, 0.1697, 0.6356], ["O", 0.9029, 0.2441, 0.9098], ["O", 0.4942, 0.0179, 0.6348], ["Ti", 0.5153, 0.6528, 0.7756], ["O", 0.3485, 0.1541, 0.9598], ["O", 0.8286, 0.0709, 0.8555], ["Ca", 0.3658, 0.3835, 0.6689], ["Ti", 0.5222, 0.1783, 0.6519], ["Ca", 0.6588, 0.9442, 0.8116], ["O", 0.9626, 0.5537, 0.8949], ["Ti", 0.8356, 0.8504, 0.7673], ["O", 0.3892, 0.6085, 0.7439], ["O", 0.1913, 0.3816, 0.9622], ["O", 0.3029, 0.6716, 0.6323], ["O", 0.8489, 0.6657, 0.632], ["O", 0.8181, 0.6707, 0.9628], ["O", 0.8649, 0.3296, 0.8573], ["O", 0.4487, 0.4939, 0.7947], ["O", 0.8203, 0.1626, 0.9621], ["O", 0.6554, 0.7087, 0.7436], ["Ca", 0.9728, 0.6991, 0.9301], ["O", 0.9606, 0.4707, 0.9575], ["Ca", 0.6788, 0.6586, 0.6547], ["Ti", 0.9097, 0.2076, 0.7758], ["O", 0.7735, 0.1825, 0.8093], ["Ca", 0.372, 0.061, 0.8703], ["Ca", 0.09, 0.4436, 0.8896], ["O", 0.4294, 0.2198, 0.6875], ["Ca", 0.9791, 0.955, 0.836], ["O", 0.6338, 0.4258, 0.7429], ["Ca", 0.8128, 0.0042, 0.6648], ["Ca", 0.2142, 0.3247, 0.8011], ["Ti", 0.4077, 0.5665, 0.887], ["Ca", 0.1966, 0.2206, 0.938], ["O", 0.2449, 0.8626, 0.7749], ["O", 0.8058, 0.2715, 0.7557], ["O", 0.7497, 0.4513, 0.6967], ["Ti", 0.983, 0.8632, 0.7117], ["O", 0.4969, 0.4985, 0.6335], ["Ti", 0.7281, 0.5864, 0.7192], ["O", 0.0742, 0.5061, 0.6839], ["O", 0.4568, 0.9523, 0.9622], ["O", 0.3195, 0.6611, 0.8877], ["Ti", 0.1757, 0.5168, 0.6525], ["Ca", 0.6574, 0.0398, 0.7277], ["Ca", 0.0106, 0.6753, 0.7769], ["O", 0.8788, 0.1614, 0.7023], ["O", 0.3577, 0.6004, 0.6846], ["Ca", 0.6673, 0.5676, 0.8205], ["O", 0.5642, 0.2345, 0.8003], ["O", 0.8863, 0.7182, 0.7425], ["Ti", 0.318, 0.7591, 0.762], ["O", 0.8102, 0.7902, 0.9153], ["O", 0.1811, 0.3664, 0.6372], ["O", 0.9801, 0.1228, 0.8083], ["O", 0.6595, 0.8368, 0.635], ["O", 0.5452, 0.6626, 0.9135], ["Ca", 0.8667, 0.0197, 0.9288], ["Ti", 0.5031, 0.6757, 0.711], ["Ca", 0.1682, 0.473, 0.7235], ["O", 0.6758, 0.3085, 0.9605], ["O", 0.3322, 0.939, 0.9116], ["O", 0.6566, 0.8202, 0.9619], ["Ca", 0.5362, 0.3344, 0.929]]}, "definitions": "The barrier for holes is the channel's valence edge less the insulator's, and that for electrons is the insulator's conduction edge less the channel's. By our own rule, the glass's valence edge passes over one filled level for every 20 anions, which in oxides usually puts it 0.2 to 0.7 eV under the highest, and with nitrogen can put it further. Its conduction edge passes over up to as many empty levels that are spread over fewer than ten atoms.", "run_times": ["r²SCAN and HSE06 on the channel's crystal (4 atoms): 11 s on 16 vCPUs (Intel Xeon).", "melt, quench and vibrations of the glass with PET-MAD, 6 runs (105 atoms): 1,193 to 3,010 s each on 4 vCPUs (AMD EPYC, Intel Xeon).", "r²SCAN relaxation of the glass in the DFT code, 6 runs (105 atoms): 126 to 550 s each on 16 vCPUs (AMD EPYC, Intel Xeon).", "levels of the glass in the DFT code, once with HSE06 and twice with dielectric-dependent PBE0, 6 runs (105 atoms): 254 to 736 s each on 16 vCPUs (AMD EPYC, Intel Xeon).", "melt and quench of the insulator on the channel with PET-MAD, 10 runs (287 atoms): 1,494 to 7,200 s each on 16 vCPUs (AMD EPYC).", "r²SCAN relaxation of the stack in the DFT code, 10 runs (377 atoms): 520 to 1,186 s each on 16 vCPUs (AMD EPYC, Intel Xeon)."]}